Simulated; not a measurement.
{"material": "amorphous Ge₂₉Sb₁₉Se₂₉Te₂₃", "family": "selector and phase-change alloys", "design": {"base": "Te", "second": "Ge", "second_percent": 29, "third": "Se", "third_percent": 29, "fourth": "Sb", "fourth_percent": 19}, "nominal_atomic_percent": {"Ge": 29.0, "Sb": 19.0, "Se": 29.0, "Te": 23.0}, "method": "One cell of this glass, which learned potentials quenched from the melt and DFT then relaxed. One cell's values scatter about the glass's. The melts were cooled under a load, which was chosen to bring six trial glasses near their measured densities. So fast a quench leaves more disorder than a real glass has, and the composition may really crystallise or unmix. VASP then calculated the cells in r²SCAN+rVV10 at one k-point, without spin. A cell counts as relaxed if no force is over 0.15 eV/Å. A learned potential proposes how the ions follow a strain or a field, and directions in which it slides are pinned. That can leave one cell's modulus a fifth too high. The moduli are Voigt's averages, an upper bound. Neighbours are counted within 0.4 Å of the sum of their covalent radii but not across four-membered rings, and their means are over the atoms. The mean bond length averages each kind of bond's median. The formation energy is from the elements' crystals and molecules, whose runs had their own cutoff and k-meshes, with no correction. The electrons' responses are plain r²SCAN's. The spectrum is of independent electrons on a finer mesh, with the empty bands raised by HSE06's shift. Tauc's line is fitted where α is 100,000 to 400,000 per cm. The index is at 1550 nm, from that spectrum alone. The index leaves out the defects' absorption, below the Tauc gap or under 0.25 eV in r²SCAN. A nearly gapless cell's index can be a fifth from the others'.", "check_against_measurements": {"summary": "Against measurements on chalcogenide films and glasses, this method's mean error, and its root-mean-square error in a change, were: density 3% low and 4% (32 cases, and 1 with no value); Young's modulus 14% low and 20% (32 cases); index 7% high and 11% (18 cases); dielectric constant κ 4% high and 24% (8 cases, and 2 with no value); Tauc gap 22% low and 29% (27 cases). Over amorphous materials of all sorts, they were 1% high and 2% for 50 bond lengths, and 1% high and 13% for 53 coordination numbers. Between like materials the Tauc gap did no better than predicting no change. There were too few cases to judge dielectric constant κ. No formation energy or thermal conductivity was compared.", "properties": {"density": {"bar": "met", "least_change_taken_as_resolved": "10%"}, "Young's modulus": {"bar": "missed, with an error in a change of 20%, against a bar of 13% and 44% for predicting no change", "least_change_taken_as_resolved": "22%"}, "refractive index": {"bar": "missed, with an error in a change of 11%, against a bar of 3.5% and 22% for predicting no change", "least_change_taken_as_resolved": "13%"}, "mean bond length": {"bar": "missed, with an error in a change of 2.7% among films, against a bar of 2% and 22% for predicting no change", "least_change_taken_as_resolved": "4%"}, "mean coordination number": {"bar": "missed, with an error in a change of 13% (15% among films), against a bar of 10% and 69% for predicting no change", "least_change_taken_as_resolved": "17%"}}, "failed": {"Tauc gap, between like materials": "an error in a change of 29%, against a bar of 9% and 24% for predicting no change"}}, "atoms_in_the_cell": {"Ge": 28, "Sb": 18, "Se": 28, "Te": 22}, "density_g_per_cm3": 5.201, "youngs_modulus_gpa": 23.253, "mean_coordination": 2.729, "mean_bond_length_angstrom": 2.605, "formation_energy_ev_per_atom": -0.057, "static_dielectric_constant": 22.716, "refractive_index": 3.854, "tauc_gap_ev": 0.864, "bulk_modulus_gpa": 18.433, "shear_modulus_gpa": 9.014, "electronic_dielectric_constant": 12.362, "hse06_gap_between_levels_at_gamma_ev": 0.935, "failures": [], "structure_from_the_learned_potential": {"cubic_cell_side_angstrom": 14.293, "positions_angstrom": {"Ge": [[4.725, 3.682, 13.488], [7.952, 8.185, 4.098], [7.754, 9.335, 7.85], [11.949, 2.196, 4.914], [6.443, 8.949, 11.277], [4.517, 10.053, 0.513], [7.287, 13.018, 0.29], [7.812, 12.035, 11.251], [7.4, 5.917, 6.39], [0.732, 9.062, 9.87], [13.527, 8.378, 11.731], [1.68, 6.15, 4.13], [2.46, 1.224, 12.038], [14.205, 6.015, 8.239], [7.31, 6.978, 10.098], [12.515, 0.363, 11.392], [6.138, 0.83, 1.034], [10.988, 12.04, 14.155], [3.234, 2.786, 1.005], [9.282, 11.927, 3.401], [8.26, 12.11, 5.632], [2.989, 0.283, 3.956], [3.665, 2.635, 3.451], [0.979, 8.576, 4.557], [0.668, 4.905, 0.031], [5.764, 5.927, 13.314], [0.813, 1.856, 6.353], [3.314, 10.758, 3.84]], "Sb": [[0.881, 11.237, 2.846], [10.261, 8.898, 1.488], [10.628, 5.027, 13.541], [5.793, 0.05, 7.777], [13.24, 10.227, 8.217], [0.203, 8.326, 14.245], [10.139, 8.143, 12.326], [7.966, 3.288, 6.355], [12.983, 5.848, 11.048], [8.7, 4.966, 1.495], [3.594, 4.665, 5.406], [11.748, 2.441, 14.13], [0.81, 12.286, 7.222], [13.421, 0.39, 7.809], [0.081, 2.595, 3.849], [1.352, 12.615, 10.061], [9.625, 1.268, 1.455], [9.843, 14.159, 8.191]], "Se": [[2.577, 10.373, 10.523], [13.826, 5.102, 4.38], [8.027, 9.574, 12.928], [6.936, 6.792, 0.884], [1.094, 5.637, 12.089], [10.77, 1.921, 11.799], [9.166, 7.519, 6.24], [12.752, 9.68, 1.292], [0.972, 2.549, 0.233], [10.164, 2.913, 3.553], [11.76, 14.261, 5.648], [11.558, 12.996, 10.021], [2.788, 0.476, 6.331], [9.215, 13.747, 13.396], [4.301, 8.914, 2.69], [3.739, 3.26, 11.405], [7.366, 5.203, 11.648], [10.08, 6.69, 2.948], [10.589, 10.002, 3.839], [11.745, 10.028, 11.61], [7.855, 0.129, 5.936], [6.101, 10.718, 9.779], [0.941, 13.941, 2.962], [7.64, 11.187, 1.82], [6.381, 6.184, 4.288], [3.85, 0.479, 0.425], [1.909, 7.219, 8.964], [5.881, 12.426, 12.807]], "Te": [[1.834, 3.916, 7.608], [0.193, 1.781, 10.383], [12.719, 5.874, 0.974], [7.074, 2.458, 13.5], [2.531, 5.978, 1.566], [7.596, 0.265, 9.977], [4.3, 8.026, 12.579], [9.851, 3.05, 8.485], [9.827, 7.396, 9.605], [11.885, 4.025, 6.856], [13.221, 13.492, 13.601], [6.241, 2.265, 3.249], [1.858, 10.875, 0.143], [6.353, 10.398, 5.771], [13.302, 8.078, 6.341], [2.868, 9.584, 6.136], [4.885, 12.854, 3.657], [11.222, 13.373, 2.337], [3.771, 13.951, 10.211], [5.614, 2.878, 7.823], [9.913, 11.245, 7.41], [5.647, 6.825, 8.122]]}}, "structure_relaxed_by_dft": {"cubic_cell_side_angstrom": 14.344, "positions_angstrom": {"Ge": [[4.715, 3.75, 13.56], [7.87, 8.329, 4.189], [7.734, 9.443, 7.987], [12.034, 2.072, 4.86], [6.502, 9.022, 11.38], [4.428, 10.175, 0.53], [7.345, 13.111, 0.252], [7.948, 12.043, 11.256], [7.283, 6.015, 6.447], [0.773, 9.134, 9.938], [13.581, 8.493, 11.788], [1.728, 6.094, 4.13], [2.369, 1.273, 12.041], [14.228, 6.002, 8.371], [7.344, 7.063, 10.171], [12.605, 0.481, 11.395], [6.124, 0.833, 1.016], [11.05, 12.071, 14.044], [3.238, 2.84, 0.993], [9.445, 12.012, 3.424], [8.358, 12.215, 5.651], [3.026, 0.169, 3.835], [3.663, 2.553, 3.435], [0.981, 8.491, 4.652], [0.579, 4.908, 0.009], [5.783, 5.991, 13.404], [0.928, 1.748, 6.288], [3.275, 10.692, 3.872]], "Sb": [[0.771, 11.218, 2.963], [10.233, 8.835, 1.674], [10.475, 5.06, 13.751], [5.835, 0.073, 7.795], [13.301, 10.296, 8.27], [0.083, 8.333, 0.009], [10.283, 8.202, 12.36], [7.918, 3.42, 6.367], [12.939, 5.976, 11.125], [8.604, 4.957, 1.682], [3.67, 4.56, 5.343], [11.681, 2.499, 14.205], [0.823, 12.235, 7.121], [13.498, 0.299, 7.726], [0.126, 2.533, 3.796], [1.446, 12.716, 9.932], [9.643, 1.139, 1.413], [9.949, 14.224, 8.264]], "Se": [[2.611, 10.492, 10.615], [13.919, 5.022, 4.354], [8.129, 9.605, 13.002], [6.954, 6.855, 0.914], [1.015, 5.68, 12.129], [10.859, 2.051, 11.816], [9.11, 7.544, 6.27], [12.677, 9.801, 1.245], [0.998, 2.553, 0.158], [10.204, 2.756, 3.561], [11.931, 14.162, 5.572], [11.592, 13.075, 10.161], [2.878, 0.291, 6.224], [9.246, 13.887, 13.369], [4.295, 8.919, 2.642], [3.702, 3.333, 11.493], [7.371, 5.264, 11.7], [10.11, 6.62, 3.077], [10.598, 9.994, 4.007], [11.803, 10.163, 11.61], [7.959, 0.177, 5.955], [6.129, 10.8, 9.839], [0.957, 13.883, 2.852], [7.845, 11.281, 1.775], [6.247, 6.374, 4.369], [3.838, 0.511, 0.406], [1.888, 7.23, 9.071], [5.983, 12.373, 12.827]], "Te": [[1.975, 3.781, 7.528], [0.197, 1.932, 10.361], [12.675, 5.835, 1.059], [7.086, 2.52, 13.588], [2.468, 6.037, 1.494], [7.648, 0.215, 10.016], [4.339, 8.129, 12.663], [9.899, 3.156, 8.413], [9.881, 7.468, 9.636], [12.094, 3.846, 6.858], [13.305, 13.609, 13.58], [6.259, 2.194, 3.279], [1.706, 10.878, 0.235], [6.413, 10.496, 5.811], [13.327, 8.101, 6.493], [2.955, 9.448, 6.188], [4.881, 12.744, 3.469], [11.377, 13.381, 2.229], [3.817, 14.164, 10.149], [5.695, 2.915, 7.963], [9.91, 11.327, 7.556], [5.596, 6.991, 8.241]]}}, "run_times": ["melt and quench on a learned NEP in LAMMPS, and an anneal on PET-MAD-S 1.6, 6 runs (96 to 104 atoms): 826 to 1,225 s each on 4 vCPUs (AMD EPYC).", "r²SCAN+rVV10 relaxation in VASP, 6 runs (96 to 104 atoms): 525 to 1,118 s each on 16 vCPUs (AMD EPYC, Intel Xeon).", "r²SCAN response to a field in VASP, 3 runs (96 to 104 atoms): 1,480 to 2,578 s each on 16 vCPUs (AMD EPYC).", "r²SCAN+rVV10 force constants in VASP, 3 runs (96 to 104 atoms): 524 to 626 s each on 16 vCPUs (AMD EPYC, Intel Xeon).", "r²SCAN+rVV10 elastic constants in VASP, 6 runs (96 to 104 atoms): 672 to 1,793 s each on 16 vCPUs (AMD EPYC, Intel Xeon).", "HSE06 levels in VASP, 4 runs (96 to 104 atoms): 167 to 242 s each on 16 vCPUs (AMD EPYC, Intel Xeon).", "r²SCAN optical spectrum in VASP, 4 runs (96 to 104 atoms): 423 to 931 s each on 16 vCPUs (AMD EPYC, Intel Xeon).", "r²SCAN response to a field in VASP, with no result: 87 s on 16 vCPUs (AMD EPYC)."]}